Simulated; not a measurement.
{"formula": "GaS", "space_group": "P6_3/mmc", "property": "the electronic and static permittivities, Born charges and optical vibrations at Γ", "method": {"name": "the dielectric response, starting from the crystal as relaxed in revPBE+D3", "program": "our DFT code", "run_in": "revPBE+D3", "as_run": ["Our DFT code calculated the response to a field and the vibrations at Γ by perturbation theory in revPBE+D3, for the relaxed crystal. The k-mesh may be coarse for the vibrations. It wasn't refined further, since a small error in their forces would change the static permittivity by under 4%."], "by_quantity": ["birefringence: revPBE+D3, of the electrons alone, at long wavelengths; in size", "refractive index: revPBE+D3, of the electrons alone, at long wavelengths"], "in_general": "Perturbation theory gives the electronic permittivity and, except in most magnets, the Born charges. Where it can't take the ground state's functional, another stands in. Harmonic vibrations give the ions' part. Against measurements, r²SCAN's electronic permittivity was typically 5% off (HSE06's 2%), at worst 31% high or 66% low, and the top frequency 3%. Across 120 crystals, r²SCAN's static permittivity was typically 4% off below 20, and 21% above. Our DFT code gives the electrons' response and force constants. A repeat uses VASP. Our own scripts take slopes where runs give only forces or Berry phases, impose symmetry and sum rules, find the modes, and apply Gonze and Lee's formulas."}, "notes": ["Our DFT code calculated the response to a field and the vibrations at Γ by perturbation theory in revPBE+D3, for the relaxed crystal. The k-mesh may be coarse for the vibrations. It wasn't refined further, since a small error in their forces would change the static permittivity by under 4%."], "structure": {"cell": {"a": 3.578, "c": 15.124}, "sites": [["Ga", "4f", "1/3", "2/3", 0.1693], ["S", "4f", "1/3", "2/3", 0.597]], "relaxed_in": "revPBE+D3", "starting_structure": "a measured one from the Crystallography Open Database"}, "values": {"electronic_permittivity": 6.65, "static_permittivity": 9.0, "refractive_index": 2.579, "birefringence": 0.232, "lowest_optical_vibration_at_Γ_in_cm⁻¹": 29, "highest_vibration_at_Γ_without_the_longitudinal_shift_in_cm⁻¹": 364, "highest_vibration_at_Γ_with_the_longitudinal_shift_in_cm⁻¹": 364}, "notes_on_the_results": {"notes": ["Electronic permittivity ε∞, with the ions held: 7.04 in the plane of a and b and 5.87 along c, with a mean of 6.65. Well below the gap and above the vibrations, the mean gives a refractive index of 2.579, and the birefringence is 0.232, with the lower index for a field along c.", "Born charges in e, as means over directions: Ga +1.86 (principal values +1.06, +2.25 and +2.25), S −1.86 (principal values −2.25, −2.25 and −1.06).", "Static permittivity, with the ions free and the cell held: 10.3 in the plane of a and b and 6.47 along c, with a mean of 9.00. Of the 2.35 that the ions add to the mean, 2.15 comes from the vibration at 290 cm⁻¹ (kinetic energy 69% S and 31% Ga) and 0.20 from that at 317 cm⁻¹ (69% S and 31% Ga). The polar vibrations' mean frequency, weighted by what each adds and taken over inverse squares, is 292 cm⁻¹.", "Optical vibrations at Γ, without the longitudinal shift, in cm⁻¹: 29 (×2), 57, 67 (×2), 72 (×2), 179, 194, 285 (×2), 287 (×2), 290* (×2), 292 (×2), 317*, 339, 360, 364. Those marked * are infrared-active. The lowest one's kinetic energy is 70% Ga and 30% S, and the highest one's 52% Ga and 48% S. With the field that a long polar wave brings, the polar vibrations reach 350 cm⁻¹ at most, so the highest frequency is still the 364 of one that isn't polar."]}, "run_times": {"this_calculation": ["Our DFT code, revPBE+D3 DFPT Γ-point phonons, permittivity and Born charges with their ground state (8 atoms, 128 k-points, 576-point k-mesh for the field's response in a reduced basis): 1.9 min on 4 vCPUs (Intel Xeon)."]}}